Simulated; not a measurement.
{"formula": "AuU(PO4)2", "space_group": "C2/m", "property": "band gap", "method": {"name": "HSE06, without phonons or spin–orbit coupling", "program": "dft", "known_error": "We have no test on such magnets, and in our tests on four magnetic dioxides of actinides HSE06 missed the measured gap by 0.3 eV on average."}, "notes": ["Whether the gap is direct is judged in the zone of the magnetic cell, which is twice as large as the crystal's primitive cell and folds its bands.", "Spin–orbit coupling, which is left out, splits a partly filled f shell, and may change this gap markedly.", "The remaining notes are on the crystal's structure and ground state.", "The ground state's moments on uranium are the spins alone, without the orbital moments that spin–orbit coupling brings. The real moments on uranium, and their order, may be quite different, or they may vanish.", "r²SCAN+U can choose the wrong magnetic order, or give one to a crystal that really has none."], "caution": "The crystal's structure or ground state is in some doubt; see the notes after the results.", "structure": {"cell": {"a": 9.405, "b": 5.584, "c": 8.459, "beta": 105.36}, "sites": [["Au", "2a", 0, 0, 0], ["U", "2c", 0, 0, 0.5], ["P", "4i", 0.2936, 0, 0.287], ["O", "4i", 0.1853, 0, 0.3972], ["O", "4i", 0.2176, 0, 0.107], ["O", "8j", 0.106, 0.2772, 0.6657]], "relaxed_in": "r²SCAN+U (U = 1 eV on uranium)", "starting_structure": "a calculated one from the Alexandria database"}, "values": {"band_gap_eV": 2.53, "gap_type": "direct", "least_direct_gap_eV": 2.53, "band_gap_with_spin_orbit_eV": null, "sizes_of_the_largest_moments_within_atomic_spheres_μB": {"U": 0.89}}, "ground_state": {"method": "r²SCAN+U", "program": "dft", "energy_above_hull_meV_per_atom": 39, "band_gap_eV": 1.51, "band_gap_with_spin_orbit_eV": 1.05, "magnetic_order": "antiferromagnetic", "kind_of_order_is_decided_in_this_method": false}, "notes_on_the_results": {"notes": ["HSE06 with spin–orbit coupling isn't set up here for magnets. The change that the coupling makes in r²SCAN+U would leave a gap of 2.07 eV, but what it does to this partly filled shell there needn't hold in HSE06.", "The remaining notes are on the crystal's structure and ground state.", "The magnetic order is undecided, since the lowest states are too close to rank with confidence.", "The gap depends on the order: in r²SCAN+U and on the same k-points, another state, with a net moment of 1.0 μB per formula unit, has a gap that is 0.08 eV narrower."]}, "run_times": {"this_property": ["HSE06 single point, 2 runs (24 atoms, 16 k-points, spin-polarised): 6.1 to 6.4 min each on 16 vCPUs (Intel Xeon).", "PBEsol+U single point, 2 runs (24 atoms, 8 k-points, spin-polarised): 25 to 40 s each on 4 vCPUs (Intel Xeon).", "PBEsol+U search for the lowest filling of the orbitals (24 atoms, 8 k-points, spin-polarised, light settings): 2.1 min on 4 vCPUs (Intel Xeon).", "Together these used 3.6 vCPU-hours."]}}